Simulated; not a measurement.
{"formula": "Ca2Ni4ZnSn3", "space_group": "P-4m2", "property": "Bader charges", "method": {"name": "r²SCAN, with Bader's analysis of the density", "program": "our DFT code", "known_error": "In our tests on over 100 crystals, our DFT code's and VASP's mean charges of an element differed by 0.01 e in the median, and by about 0.3 e at most, in perchlorates, where our DFT code's match a calculation with all the electrons."}, "notes": ["Sites are numbered by element in the order of the structure's list, and are given only where an element's atoms differ by 0.05 e or more.", "A Bader charge is not an oxidation state: in a salt it's usually smaller, and in an alloy it also counts how the atoms share the space.", "Our own script averages the atoms' charges, and gives any maximum of the density on a bond between two like atoms of a non-metal or metalloid to those atoms.", "Electrons between the atoms, as in an electride, count as an atom's unless the density has a maximum there.", "The values leave out spin–orbit coupling."], "values": {"mean_charges_e": {"Ca": 1.42, "Ni": -0.58, "Zn": 0.01, "Sn": -0.18}, "charges_of_unlike_sites_e": {"Ni1": -0.48, "Ni2": -0.48, "Ni3": -0.68, "Sn1": -0.14, "Sn2": -0.2}, "mean_basin_volumes_Å3": {"Ca": 14.1, "Ni": 17.6, "Zn": 17.1, "Sn": 24.4}}, "structure": {"cell": {"a": 4.355, "c": 9.966}, "sites": [["Ca", "2g", 0, 0.5, 0.2471], ["Ni", "1a", 0, 0, 0], ["Ni", "1b", 0.5, 0.5, 0], ["Ni", "2g", 0, 0.5, 0.621], ["Zn", "1c", 0.5, 0.5, 0.5], ["Sn", "1d", 0, 0, 0.5], ["Sn", "2g", 0, 0.5, 0.8716]], "relaxed_in": "r²SCAN", "starting_structure": "a calculated one from the Alexandria database"}, "ground_state": {"method": "r²SCAN", "program": "our DFT code", "energy_above_hull_meV_per_atom": 56, "magnetic_order": "none"}, "run_times": {"this_property": ["Our DFT code, r²SCAN single point with Bader charges (10 atoms, 486 k-points): 56 s on 4 vCPUs (AMD EPYC)."]}}